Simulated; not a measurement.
{"formula": "C22H32Cl2Cu2N6O10", "space_group": "P-1", "property": "relaxed structure and formation energy", "method": {"name": "r²SCAN+rVV10", "program": "dft", "known_error": "On molecular and organic crystals with hydrogen in our tests, none with a Hubbard U, it put 14 formation energies 0.1 eV per atom below their measured enthalpies, and made volumes 5% too small, on average. Its competing phases and elements may have used any of our builds. Put on one zero, their energies agreed within 0.13 meV per atom in nine of ten, but about one magnetic run in fifty ended in another state."}, "notes": ["The hull is built from a list of measured and predicted phases of these elements, in the same method. Most of those were relaxed by a learned potential and then loosely by DFT, which in a few left the potential's cell as it was.", "In our tests the cohesive energies of 22 transition metals missed by 0.4 eV per atom on average, and a compound carries its elements' errors in proportion.", "The formation energy leaves out zero-point energy, which matters with so much hydrogen, and in our tests those of compounds rich in N–H bonds lay 0.06 to 0.19 eV per atom below their measured enthalpies.", "The cohesive energy is relative to free atoms, and not to free molecules.", "An organic compound can lie far above the hull and still keep, since its bonds change only over high barriers.", "The groups are judged by their atoms' distances, and leave out bonds to metals.", "A label such as N1 counts that element's sites, in the structure's order.", "The formation energy is relative to N₂ molecules, H₂ molecules, fcc Cu, graphite, O₂ molecules and Cl₂ molecules.", "Our list of phases has no other structure of this formula, so none was compared.", "r²SCAN binds monovalent Cu in oxides too weakly against divalent Cu and the metal, by about 0.1 eV for each Cu atom in our test against measurement. So it makes Cu₂O unstable against CuO and Cu, though the real one is stable.", "Without a U, the gap in r²SCAN+rVV10 of a compound with moments on an open d shell can be several times too narrow.", "r²SCAN+rVV10 can choose the wrong magnetic order, or give one to a crystal that really has none."], "values": {"formation_energy_eV_per_atom": -0.171, "energy_above_hull_meV_per_atom": 423, "cohesive_energy_eV_per_atom": 4.39, "band_gap_eV": 1.66, "gap_is_direct": false, "least_direct_gap_eV": 1.69, "density_g_per_cm3": 1.91, "volume_Å3_per_atom": 8.68, "magnetic_order": "antiferromagnetic", "kind_of_order_is_decided_in_this_method": true, "net_moment_μB_per_formula_unit": 0.0, "covalent_groups_of_non_metals_per_formula_unit": {"C4H10N2": 1, "C9H11N2O": 2, "ClO4": 2}, "dimensions_of_bonding": 0, "is_polar": false, "nearest_neighbours_Å": {"N–H": 1.02, "H–C": 1.08, "N–C": 1.29, "C–O": 1.3, "C–C": 1.38, "O–Cl": 1.45, "Cu–O": 1.9}, "neighbours": {"N1": "1 H at 1.02 Å, 2 C at 1.48 Å (C–N–C 110°) and 1 Cu at 2.03 Å", "N2": "2 H at 1.02 Å (106° apart), 1 C at 1.48 Å and 1 Cu at 2.03 Å (C–N–Cu 106°)", "N3": "2 C at 1.29 and 1.45 Å (120° apart) and 1 Cu at 1.93 Å", "H1, H3, H5, H6, H7, H8, H10, H11, H12, H13, H14, H15 and H16": "1 C at 1.08 to 1.09 Å", "H2": "1 N at 1.02 Å, facing 1 O at 2.07 Å (N–H···O 165°)", "H4": "1 N at 1.02 Å, facing 1 O at 2.64 Å (N–H···O 145°)", "H9": "1 N at 1.02 Å, facing 1 O at 2.34 Å (N–H···O 138°)", "Cu": "1 O at 1.90 Å and 3 N (1 at 1.93 and 2 at 2.03 Å) [CuON₃ square, angles 84 to 98°]", "C1, C2, C3 and C8": "2 H at 1.09 Å (108 to 109° apart), 1 N at 1.45 to 1.48 Å and 1 C at 1.51 to 1.52 Å (N–C–C 108 to 112°)", "C4, C6, C10 and C11": "1 H at 1.08 to 1.09 Å and 2 C at 1.38 to 1.42 Å (C–C–C 118 to 122°)", "C5": "1 O at 1.30 Å and 2 C at 1.42 and 1.43 Å", "C7": "3 C (1 at 1.41 and 2 at 1.43 Å)", "C9": "1 H at 1.09 Å, 1 N at 1.29 Å and 1 C at 1.43 Å (N–C–C 125°)", "O1": "1 C at 1.30 Å and 1 Cu at 1.90 Å (C–O–Cu 127°)", "O2, O3, O4 and O5": "1 Cl at 1.45 to 1.46 Å", "Cl": "4 O (3 at 1.45 and 1 at 1.46 Å)"}, "lowest_mixture_of_other_formulas": [{"formula": "(NH4)2CO3·H2O", "space_group": "Pnma", "share_of_atoms": 0.46, "formation_energy_eV_per_atom": -0.855, "structure_is_from": "OQMD"}, {"formula": "C", "share_of_atoms": 0.27}, {"formula": "NH4Cl", "space_group": "P-43m", "share_of_atoms": 0.162, "formation_energy_eV_per_atom": -0.706, "structure_is_from": "the Materials Project"}, {"formula": "H2O", "space_group": "R-3", "share_of_atoms": 0.081, "formation_energy_eV_per_atom": -1.067, "structure_is_from": "the Materials Project"}, {"formula": "Cu", "share_of_atoms": 0.027}], "energy_above_that_mixture_meV_per_atom": 423}, "structure": {"cell": {"a": 7.127, "b": 8.532, "c": 10.71, "alpha": 92.99, "beta": 97.91, "gamma": 93.47}, "sites": [["N", "2i", 0.0255, 0.4419, 0.1271], ["N", "2i", 0.1337, 0.1103, 0.1952], ["N", "2i", 0.2811, 0.2398, 0.4223], ["H", "2i", 0.0303, 0.2729, 0.9798], ["H", "2i", 0.0082, 0.078, 0.1392], ["H", "2i", 0.0271, 0.9932, 0.3394], ["H", "2i", 0.0713, 0.4958, 0.8325], ["H", "2i", 0.0944, 0.7935, 0.4702], ["H", "2i", 0.1834, 0.7341, 0.9525], ["H", "2i", 0.1905, 0.8858, 0.2666], ["H", "2i", 0.2239, 0.889, 0.6908], ["H", "2i", 0.2379, 0.0975, 0.1395], ["H", "2i", 0.2283, 0.6329, 0.1674], ["H", "2i", 0.2763, 0.4909, 0.0509], ["H", "2i", 0.3293, 0.0127, 0.4839], ["H", "2i", 0.412, 0.718, 0.8318], ["H", "2i", 0.417, 0.2424, 0.6043], ["H", "2i", 0.4528, 0.072, 0.3594], ["H", "2i", 0.4585, 0.4458, 0.7534], ["Cu", "2i", 0.1475, 0.3316, 0.2779], ["C", "2i", 0.0741, 0.6559, 0.983], ["C", "2i", 0.1599, 0.0034, 0.2997], ["C", "2i", 0.1653, 0.5569, 0.0856], ["C", "2i", 0.1783, 0.7206, 0.5328], ["C", "2i", 0.2116, 0.5694, 0.4829], ["C", "2i", 0.2473, 0.7711, 0.6559], ["C", "2i", 0.3107, 0.4683, 0.5676], ["C", "2i", 0.3185, 0.0762, 0.3975], ["C", "2i", 0.3407, 0.3094, 0.5315], ["C", "2i", 0.3535, 0.6748, 0.7367], ["C", "2i", 0.3813, 0.5247, 0.6921], ["O", "2i", 0.1514, 0.5326, 0.3644], ["O", "2i", 0.1949, 0.2149, 0.7928], ["O", "2i", 0.2642, 0.0128, 0.9321], ["O", "2i", 0.4141, 0.2683, 0.9796], ["O", "2i", 0.496, 0.1086, 0.8103], ["Cl", "2i", 0.3431, 0.1516, 0.8785]], "relaxed_in": "r²SCAN+rVV10", "before_relaxation": {"source": "a measured one from the Crystallography Open Database", "space_group": "P-1", "cell": {"a": 7.276, "b": 8.709, "c": 10.82, "alpha": 93.57, "beta": 98.3, "gamma": 93.42}, "sites": [["N", "2i", 0.0268, 0.4418, 0.1258], ["N", "2i", 0.1352, 0.1173, 0.1926], ["N", "2i", 0.2783, 0.2431, 0.4188], ["H", "2i", 0.0096, 0.281, 0.9785], ["H", "2i", 0.0216, 0.0938, 0.1436], ["H", "2i", 0.0465, 0.9925, 0.3298], ["H", "2i", 0.0604, 0.4978, 0.8439], ["H", "2i", 0.1135, 0.7839, 0.4756], ["H", "2i", 0.1752, 0.7198, 0.9572], ["H", "2i", 0.1981, 0.9092, 0.2601], ["H", "2i", 0.225, 0.8686, 0.6814], ["H", "2i", 0.2269, 0.1096, 0.1428], ["H", "2i", 0.2273, 0.6199, 0.1576], ["H", "2i", 0.2626, 0.4945, 0.0506], ["H", "2i", 0.3202, 0.0265, 0.471], ["H", "2i", 0.396, 0.7093, 0.816], ["H", "2i", 0.401, 0.2534, 0.5893], ["H", "2i", 0.4392, 0.0765, 0.3642], ["H", "2i", 0.4389, 0.4585, 0.7435], ["Cu", "2i", 0.1459, 0.3336, 0.2752], ["C", "2i", 0.0769, 0.6522, 0.9847], ["C", "2i", 0.1629, 0.0098, 0.2938], ["C", "2i", 0.1658, 0.5526, 0.0844], ["C", "2i", 0.1808, 0.7169, 0.5285], ["C", "2i", 0.211, 0.5671, 0.48], ["C", "2i", 0.2474, 0.7676, 0.6515], ["C", "2i", 0.3055, 0.4686, 0.5638], ["C", "2i", 0.317, 0.0821, 0.3937], ["C", "2i", 0.335, 0.3113, 0.5281], ["C", "2i", 0.3473, 0.6726, 0.7324], ["C", "2i", 0.3736, 0.5245, 0.6886], ["O", "2i", 0.1506, 0.5295, 0.3614], ["O", "2i", 0.1974, 0.2168, 0.7954], ["O", "2i", 0.2572, 0.0132, 0.9247], ["O", "2i", 0.4079, 0.2576, 0.9819], ["O", "2i", 0.4872, 0.1093, 0.8118], ["Cl", "2i", 0.3388, 0.1494, 0.8783]]}}, "measured": ["Measured at 150 K: a = 7.276 Å, b = 8.709 Å, c = 10.820 Å, α = 93.57°, β = 98.30° and γ = 93.42° (Rigamonti et al., Dalton transactions, 2011; COD 7015160). The relaxed volume is 4.9% smaller. In the measured cell, the relaxed fractional coordinates put every atom but H within 0.11 Å of its measured place, and every H within 0.23 Å. A measured place of H is often rough, above all where it was found with X-rays, which hardly see H and put it too near the atom that it is bonded to."], "notes_on_the_results": {"notes": ["DFT reaches this structure both by itself and after a learned potential has taken the relaxation's first steps. No distortion of lower symmetry was looked for, except any that an order of spins or orbitals brings, so the crystal may be unstable against one.", "The formula unit of a net moment is C11H16ClCuN3O5.", "The strongest bonds, judged by their lengths, form separate Cu₂C₂₂O₂N₆H₃₂ and ClO₄ groups, and the shortest contact between those is H–O at 2.07 Å. Between atoms other than H it is C–O at 3.05 Å.", "The band gap is indirect, from Γ to the zone-boundary point k = (0.5, −0.5, 0). The least direct gap lies at the zone-boundary point k = (0, 0, 0.5). Here k is in the reciprocal axes of the conventional cell."]}, "run_times": {"relaxation_and_ground_state": ["The learned potential PET-MAD, first guess at the structure, which DFT may not use (74 atoms): 1.7 min on 4 vCPUs (AMD EPYC).", "r²SCAN+rVV10 single point, 24 runs: from 12 s (148 atoms, 6 k-points, spin-polarised, light settings) to 48 s (148 atoms, 8 k-points, spin-polarised, light settings) on 16 vCPUs, summing to 11 min.", "r²SCAN+rVV10 relaxation, 5 runs (74 atoms, spin-polarised): from 30 s (18 k-points, 2 steps) to 5.5 min (72 k-points, 3 steps) on 16 vCPUs (Intel Xeon), summing to 11 min.", "r²SCAN+rVV10 single point with band energies, 2 runs (74 atoms, 72 k-points, spin-polarised): 4.4 min (bands at 95 k-points) and 5.8 min (bands at 60 k-points) on 16 vCPUs (Intel Xeon).", "Together these used 8.8 vCPU-hours."]}}